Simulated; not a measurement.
{"formula": "Ba2NpTaO6", "space_group": "C2/m", "property": "effective masses", "method": {"name": "r²SCAN without spin–orbit coupling or phonons, as the bare bands' conductivity masses, averaged over each edge's carriers at 300 K", "program": "The DFT code and BoltzTraP2 26.3.1"}, "notes": ["A carrier's mass is the harmonic mean over directions.", "The distance to the next band is the least at one k-point, among the states within 0.1 eV of the edge.", "The moments are held in their order, which a real crystal may have lost at 300 K. Another order, even of nearly the same energy, can halve or double a heavy mass.", "Values are capped at 50 mₑ. A heavier mass is only rough, and the interpolation's noise can make it far too light.", "In reality an actinide's 5f bands are much changed by spin–orbit coupling and by correlation, which are left out, so the figures for any edge that is made of them are only a rough guide.", "The remaining notes are on the crystal's structure and ground state.", "A partly filled 5f shell has several states in r²SCAN, and a calculation can end in one that is up to 0.1 eV per atom above the lowest, with another gap and another ranking of the magnetic orders.", "The ground state's moments on neptunium are the spins alone, without the orbital moments that spin–orbit coupling brings. The real moments on neptunium, and their order, may be quite different, or they may vanish.", "r²SCAN puts the filled 5f levels of neptunium too high and the empty ones too low, so the real gap may be much wider than r²SCAN's, as it was by 1.5 to 2 eV in our tests of three dioxides.", "The ground state's two gaps alone don't show whether spin–orbit coupling has inverted the bands.", "With spin–orbit coupling a gap in r²SCAN is usually too narrow, unless the bands are inverted, so it needn't be nearer the real one than the gap without.", "r²SCAN can choose the wrong magnetic order, or give one to a crystal that really has none."], "caution": "Some of these results are doubtful; see the notes after them.", "values": {"electron_mass_mₑ": 0.77, "electron_masses_by_direction_mₑ": {"along b": 0.48, "at 2° from c": 0.59, "at 2° from the normal to the bc plane": 10}, "electron_density_of_states_mass_mₑ": 1.6, "effective_density_of_conduction_states_at_300_K_per_cm3": 5.1e+19, "distance_to_the_next_conduction_band_of_its_spin_eV": 0.06, "hole_mass_mₑ": 18, "hole_masses_by_direction_mₑ": {"at 19° from the normal to the ab plane": 8.1, "along b": 25, "at 19° from a": "over 50"}, "hole_density_of_states_mass_mₑ": 20, "effective_density_of_valence_states_at_300_K_per_cm3": 2.3e+21, "distance_to_the_next_valence_band_of_its_spin_eV": 0.05}, "structure": {"cell": {"a": 10.465, "b": 6.036, "c": 6.114, "beta": 124.97}, "sites": [["Ba", "4i", 0.2472, 0, 0.7394], ["Np", "2a", 0, 0, 0], ["Ta", "2d", 0, 0.5, 0.5], ["O", "4i", 0.2703, 0, 0.2106], ["O", "8j", 0.0341, 0.266, 0.3058]], "relaxed_in": "r²SCAN", "starting_structure": "a calculated one from the Open Quantum Materials Database"}, "ground_state": {"method": "r²SCAN", "program": "dft", "energy_above_hull_meV_per_atom": 2, "magnetic_order": "antiferromagnetic"}, "notes_on_the_results": {"notes": ["Holes: 8.11 mₑ at 19° from the normal to the ab plane, 25.1 along b and 240 at 19° from a, with a harmonic mean of 17.9. Their density-of-states mass, with all bands and valleys, is 20.1 mₑ. At the edge's own wavevector, the next band of its spin lies 0.17 eV lower. Among the states within 0.1 eV of the edge, that vertical distance falls to about 0.05 eV.", "The gap of these bands, 0.61 eV, is well under HSE06's, 1.61, so their edges may be other states than the real ones, or have other shapes.", "The magnetic cell is twice as large as the crystal's primitive cell. That folds the bands, so the next band can be the same one, brought from another wavevector.", "The remaining notes are on the crystal's structure and ground state.", "The crystal's relaxation began in space group P-1 with 10 atoms in the primitive cell, and ended within 0.03 Å of the higher symmetry of space group C2/m."], "on_the_method": {"known_error": "We have no test on magnets or on bands as narrow as its holes', whose masses depend strongly on the functional, and whose real carriers often hop as small polarons."}}, "run_times": {"this_property": ["r²SCAN single point with band energies, 6 runs (20 atoms, 108 k-points, spin-polarised): from 2.1 min (bands at 1 k-point) to 3.8 min (bands at 266 k-points) on 16 vCPUs (Intel Xeon), summing to 18 min.", "BoltzTraP2, band interpolation and Boltzmann transport (20 atoms, 16 bands, 628 irreducible k-points): 12 s on 4 vCPUs (AMD EPYC).", "Together these used 4.7 vCPU-hours."]}}